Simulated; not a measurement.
{"material": "amorphous SiO₂/largely crystalline HfO₂ with an oxide layer of 50% Mg and 50% Po, at 10.9×10¹⁴ cations/cm²", "family": "thinner and thicker dipole layers between amorphous silica and largely crystalline hafnia", "design": {"dopant": "Mg", "codopant": "Po", "share": 50, "cations": 12}, "added_cations_1e14_per_cm2": {"Mg": 5.44, "Po": 5.44}, "method": "Learned potentials made this structure. NEP89 quenched the two films, and PET-MAD relaxed them, and then, with every mass set to 25 u, melted the middle of the stack at 5000 K, held it at 3200 K for 4.5 ps, cooled it to 1400 K in 9 ps and then to 100 K, and relaxed it. r²SCAN at 500 eV (PAW, Γ point, dipole correction) then relaxed it for up to 12 steps, towards 0.12 eV/Å. Atoms tagged 0 stayed where the potentials put them, and those tagged 2 moved as one body. The undoped stacks' and crystalline oxides' values were calculated beforehand in the DFT code, with the same PAW files. A threshold shift is the vacuum step of a blank, which is the same stack with a layer of HfO₂, less this stack's. The blank's layer has as many cations as this one. What HSE06 adds to the blank is taken from a blank with eight. No cell was tested for whether bonds still join the silica to the hafnia.", "check_against_measurements": "At this dose the method failed its check. With La, Al and Y, mean shifts from the blank were 0.37 V off, where predicting no shift gives 0.29, though the three came out in the measured order. From the stack with no layer, which wasn't the check's zero, they were 0.20 V off. The measured values were interpolated or scaled from other doses, and the other elements and quantities are unchecked at this one. Measured with Mg alone, in other stacks: −0.2 V (Ritzenthaler et al., ICICDT 2015) and −0.5 V (Sato et al., VLSI Symposium 2008), both at unknown doses. No measured shift was compared for Po.", "limits": "There is no silicon channel, gate metal or fixed charge, and the layer was put at the interface by hand. The potentials have no explicit long-range electrostatics. PET-MAD's energies favour large dipoles more than r²SCAN's do, so it probably exaggerates differences between layers. The slab's free faces can set its gap. The melt's height is fixed by an assumed volume for each oxide, which the added thickness mostly repeats.", "note": "This is one small glass. Its step scatters from glass to glass by 0.6 to 1.2 V, depending on the layer, so only the mean of many is a prediction. A state's shares are as the DFT code divides it among the atoms, and another division would give other shares.", "zero_of_the_shifts": "The blank only adds HfO₂ to HfO₂, which should shift nothing, yet its vacuum step lies 0.41 ± 0.05 V from that of the stack with no layer, for an unknown cause. So the zero of these shifts is unsure by about that much, and those from the blank were mostly more negative than the measured ones.", "threshold_shift_of_all_cells_V": {"mean": -0.661, "standard_error": 0.072, "cells": 127, "mean_from_the_stack_with_no_layer": -0.252}, "r2SCAN": {"vacuum_step_hafnia_less_silica_eV": -0.179, "slab_gap_eV": 2.911, "highest_filled_state_shares": {"O": 0.96, "Si": 0.0, "Hf": 0.04, "Po": 0.0, "Mg": 0.0}, "lowest_empty_state_shares": {"O": 0.48, "Si": 0.0, "Hf": 0.05, "Po": 0.46, "Mg": 0.01}, "threshold_shift_V": -0.382, "largest_force_left_eV_per_angstrom": 0.117, "dopants": {"Mg": {"effective_coordination_number": 3.86, "oxygen_bond_angstrom": 1.99, "share_of_its_oxygens_on_Si": 0.32, "share_of_its_oxygens_on_Hf": 0.37}, "Po": {"effective_coordination_number": 3.87, "oxygen_bond_angstrom": 2.114, "share_of_its_oxygens_on_Si": 0.24, "share_of_its_oxygens_on_Hf": 0.38}}, "Si_O_Si_bridges": 41, "oxygens_on_one_Si": 15, "O_O_bonds": 0}, "structure_from_the_learned_potentials": {"cell_angstrom": [10.5, 10.5, 30.0], "elements": "O O Si Si Si O O O Si O O Si O O Si O Si O Si Si O O O O O Si O Si O O O O Si O Si Si O O Si O O O O Si O O O O O O Si O O Si O O O O O O Si O Si O Si Si O O O Si Si O O O O O O O Hf O O Hf O Hf O Hf Hf O Hf O Hf Hf O O Hf O O O Hf O O O O O O Hf O O Hf O O Hf O O Hf O Hf O Hf O Hf Hf Hf O Hf O Hf O O O Hf O O O O O O O O O Hf O O Hf O Po Po O Mg O Mg O O O O O Po O Mg O O O Po O O Po Mg Po O Mg O Mg O O", "tags": "111000111001100110111010000111100000001000100111101011110011111010111000221111211121221112211211222122211221112111112111122122111212121122111112111111111111111111111111111111", "positions_angstrom": [[2.269, 10.21, 10.215], [9.724, 0.617, 10.625], [0.66, 6.422, 10.754], [5.177, 0.056, 6.782], [10.236, 8.836, 7.168], [8.065, 0.122, 8.482], [3.426, 8.906, 12.252], [0.961, 10.169, 12.396], [5.424, 0.625, 12.551], [1.141, 4.42, 7.562], [4.697, 5.555, 5.602], [1.441, 3.356, 11.454], [6.394, 10.302, 13.499], [2.021, 5.082, 5.197], [1.091, 3.98, 5.996], [1.408, 7.756, 11.286], [3.587, 1.334, 14.672], [6.965, 6.523, 6.745], [9.083, 10.022, 9.616], [4.809, 5.096, 9.354], [1.041, 6.413, 9.179], [5.476, 10.496, 8.345], [8.025, 6.777, 9.135], [4.266, 1.364, 6.383], [8.49, 2.088, 6.753], [3.159, 6.142, 5.728], [2.283, 10.496, 5.412], [5.43, 0.904, 9.656], [4.314, 6.299, 12.46], [1.669, 2.429, 10.148], [4.915, 6.695, 9.626], [9.384, 10.019, 6.372], [2.674, 8.983, 5.926], [4.204, 9.258, 6.503], [2.622, 1.268, 6.396], [8.585, 3.684, 6.409], [8.774, 4.814, 7.589], [2.877, 6.382, 7.315], [2.49, 1.17, 9.532], [6.706, 0.15, 6.176], [2.934, 7.616, 5.044], [1.292, 8.655, 6.757], [9.203, 0.686, 13.312], [8.154, 0.487, 6.904], [1.854, 2.555, 5.817], [8.317, 8.945, 10.562], [3.211, 4.74, 9.29], [4.015, 5.434, 14.964], [5.518, 4.268, 10.569], [9.471, 7.399, 6.976], [6.589, 3.082, 10.943], [7.084, 4.106, 5.818], [7.093, 6.923, 11.688], [10.312, 0.81, 12.16], [5.484, 10.489, 11.011], [3.361, 9.194, 18.124], [10.009, 3.853, 5.563], [5.543, 4.683, 7.966], [2.222, 2.185, 14.901], [9.625, 6.676, 11.204], [8.252, 7.311, 10.642], [7.933, 3.604, 11.612], [4.276, 5.539, 20.558], [2.164, 1.002, 7.955], [2.029, 9.257, 11.553], [2.068, 5.464, 8.378], [0.371, 2.383, 12.306], [4.019, 1.678, 9.687], [6.598, 2.038, 9.7], [8.352, 6.4, 7.608], [6.032, 5.204, 6.492], [10.206, 9.215, 8.749], [9.223, 3.308, 23.312], [1.717, 10.169, 22.693], [2.63, 5.274, 21.094], [6.581, 4.482, 14.305], [5.207, 9.558, 20.025], [4.936, 7.412, 16.81], [3.159, 8.569, 23.141], [5.599, 0.625, 18.13], [7.543, 4.181, 21.24], [7.221, 10.202, 19.129], [9.801, 8.653, 24.956], [5.756, 3.596, 22.172], [1.747, 1.574, 24.618], [2.928, 1.533, 22.955], [5.961, 2.158, 16.84], [4.792, 5.554, 22.198], [8.232, 2.639, 20.053], [3.976, 3.351, 23.107], [8.534, 1.39, 23.107], [0.381, 0.114, 20.902], [3.721, 6.034, 19.003], [6.658, 4.725, 23.852], [5.739, 10.304, 22.037], [0.102, 2.747, 16.954], [9.614, 7.003, 23.07], [7.06, 7.716, 24.883], [5.785, 6.589, 23.931], [7.723, 1.789, 15.768], [9.728, 10.144, 22.816], [1.352, 3.525, 22.818], [1.828, 8.621, 24.771], [6.613, 2.078, 23.0], [6.869, 8.175, 18.614], [0.474, 6.895, 24.531], [1.571, 6.785, 22.833], [1.733, 0.072, 19.315], [7.517, 7.097, 20.372], [1.75, 1.698, 21.231], [1.74, 5.0, 24.841], [3.805, 0.527, 19.335], [8.071, 10.038, 17.212], [4.888, 2.262, 15.102], [0.381, 4.658, 17.895], [7.677, 8.999, 20.976], [8.567, 5.213, 23.072], [2.533, 3.622, 12.602], [0.727, 3.524, 20.867], [1.776, 3.726, 19.197], [1.094, 6.936, 20.798], [2.871, 5.146, 23.132], [0.359, 3.357, 24.512], [8.617, 6.296, 18.929], [8.23, 8.512, 23.478], [9.743, 1.392, 24.8], [4.784, 7.81, 18.72], [10.294, 5.277, 21.427], [9.691, 1.893, 21.369], [7.227, 10.306, 23.476], [3.553, 4.069, 18.211], [9.764, 5.183, 24.852], [0.125, 8.654, 20.507], [5.244, 8.361, 22.694], [7.332, 6.788, 22.417], [5.616, 6.582, 20.202], [3.789, 6.736, 24.193], [4.155, 10.493, 23.379], [9.79, 3.653, 19.358], [9.497, 3.831, 14.384], [9.238, 1.246, 17.239], [2.855, 8.048, 21.167], [4.753, 3.991, 20.198], [0.535, 10.242, 24.406], [5.884, 2.205, 12.185], [5.124, 7.775, 11.39], [8.621, 7.563, 17.196], [3.474, 0.125, 15.705], [5.698, 5.673, 16.064], [2.182, 4.695, 16.886], [1.016, 3.492, 14.12], [5.378, 4.033, 17.251], [2.032, 7.977, 16.179], [0.871, 4.847, 11.141], [0.938, 6.385, 18.876], [4.347, 1.213, 21.167], [9.426, 6.117, 14.405], [0.909, 5.597, 14.173], [3.797, 8.823, 16.065], [7.508, 6.363, 16.06], [7.625, 2.334, 18.188], [10.041, 5.986, 16.418], [7.853, 2.843, 13.776], [3.927, 0.893, 13.13], [9.111, 8.209, 14.958], [1.224, 8.916, 17.85], [1.805, 1.618, 16.733], [4.573, 4.441, 13.331], [9.286, 0.62, 19.243], [8.147, 9.824, 14.229], [7.059, 1.062, 20.706], [2.214, 6.133, 15.533], [0.496, 0.093, 16.838], [3.471, 2.04, 17.951]]}, "structure_after_r2SCAN": {"cell_angstrom": [10.5, 10.5, 30.0], "elements": "O O Si Si Si O O O Si O O Si O O Si O Si O Si Si O O O O O Si O Si O O O O Si O Si Si O O Si O O O O Si O O O O O O Si O O Si O O O O O O Si O Si O Si Si O O O Si Si O O O O O O O Hf O O Hf O Hf O Hf Hf O Hf O Hf Hf O O Hf O O O Hf O O O O O O Hf O O Hf O O Hf O O Hf O Hf O Hf O Hf Hf Hf O Hf O Hf O O O Hf O O O O O O O O O Hf O O Hf O Po Po O Mg O Mg O O O O O Po O Mg O O O Po O O Po Mg Po O Mg O Mg O O", "tags": "111000111001100110111010000111100000001000100111101011110011111010111000221111211121221112211211222122211221112111112111122122111212121122111112111111111111111111111111111111", "positions_angstrom": [[2.278, 10.245, 10.221], [9.732, 0.644, 10.588], [0.659, 6.452, 10.754], [5.177, 0.056, 6.782], [10.236, 8.836, 7.168], [8.065, 0.122, 8.482], [3.428, 8.939, 12.246], [0.934, 10.201, 12.385], [5.291, 0.654, 12.525], [1.141, 4.42, 7.562], [4.697, 5.555, 5.602], [1.394, 3.375, 11.466], [6.261, 10.305, 13.453], [2.021, 5.082, 5.197], [1.091, 3.98, 5.996], [1.416, 7.786, 11.279], [3.423, 1.441, 14.632], [6.965, 6.523, 6.745], [9.089, 10.036, 9.604], [4.8, 5.102, 9.352], [1.053, 6.422, 9.181], [5.476, 10.496, 8.345], [8.012, 6.8, 9.13], [4.266, 1.364, 6.383], [8.49, 2.088, 6.753], [3.159, 6.142, 5.728], [2.283, 10.496, 5.412], [5.402, 0.925, 9.641], [4.437, 6.335, 12.563], [1.669, 2.452, 10.163], [4.875, 6.698, 9.648], [9.384, 10.019, 6.372], [2.674, 8.983, 5.926], [4.204, 9.258, 6.503], [2.622, 1.268, 6.396], [8.585, 3.684, 6.409], [8.774, 4.814, 7.589], [2.877, 6.382, 7.315], [2.482, 1.2, 9.53], [6.706, 0.15, 6.176], [2.934, 7.616, 5.044], [1.292, 8.655, 6.757], [9.117, 0.687, 13.237], [8.154, 0.487, 6.904], [1.854, 2.555, 5.817], [8.305, 8.981, 10.558], [3.204, 4.734, 9.286], [3.817, 5.428, 14.971], [5.495, 4.276, 10.571], [9.471, 7.399, 6.976], [6.546, 3.084, 10.967], [7.084, 4.106, 5.818], [7.1, 6.99, 11.693], [10.275, 0.835, 12.138], [5.383, 10.514, 10.993], [3.017, 9.373, 18.102], [10.009, 3.853, 5.563], [5.543, 4.683, 7.966], [2.026, 2.236, 14.872], [9.625, 6.728, 11.184], [8.248, 7.347, 10.63], [7.882, 3.587, 11.654], [3.811, 5.72, 20.59], [2.164, 1.002, 7.955], [2.025, 9.293, 11.56], [2.068, 5.464, 8.378], [0.305, 2.407, 12.28], [4.008, 1.727, 9.636], [6.587, 2.034, 9.725], [8.352, 6.4, 7.608], [6.032, 5.204, 6.492], [10.206, 9.215, 8.749], [8.773, 3.488, 23.332], [1.267, 10.348, 22.713], [2.159, 5.409, 21.107], [6.504, 4.478, 14.29], [4.816, 9.723, 20.053], [4.473, 7.467, 16.868], [2.71, 8.749, 23.161], [5.26, 0.768, 18.145], [7.094, 4.369, 21.242], [6.867, 10.359, 19.185], [9.351, 8.832, 24.976], [5.319, 3.783, 22.227], [1.298, 1.754, 24.638], [2.478, 1.712, 22.975], [5.705, 2.256, 16.861], [4.325, 5.742, 22.214], [7.853, 2.842, 20.099], [3.527, 3.53, 23.127], [8.084, 1.569, 23.127], [-0.042, 0.285, 20.92], [3.29, 6.191, 19.031], [6.208, 4.904, 23.872], [5.294, 10.485, 22.08], [-0.18, 2.847, 16.949], [9.164, 7.182, 23.09], [6.61, 7.895, 24.903], [5.335, 6.768, 23.951], [7.496, 1.915, 15.809], [9.278, 10.323, 22.836], [0.902, 3.704, 22.838], [1.378, 8.8, 24.791], [6.16, 2.252, 23.02], [6.456, 8.327, 18.615], [0.024, 7.075, 24.551], [1.121, 6.964, 22.853], [1.395, 0.141, 19.408], [7.087, 7.241, 20.406], [1.316, 1.882, 21.236], [1.29, 5.179, 24.861], [3.422, 0.669, 19.368], [7.819, 10.116, 17.326], [4.687, 2.444, 15.024], [0.068, 4.758, 17.882], [7.274, 9.141, 20.976], [8.117, 5.392, 23.092], [2.453, 3.692, 12.634], [0.348, 3.712, 20.879], [1.428, 3.862, 19.203], [0.636, 7.086, 20.818], [2.421, 5.325, 23.152], [-0.09, 3.537, 24.532], [8.149, 6.424, 18.928], [7.78, 8.692, 23.498], [9.293, 1.572, 24.82], [4.379, 7.96, 18.767], [9.835, 5.448, 21.431], [9.272, 2.107, 21.405], [6.777, 10.485, 23.496], [3.219, 4.172, 18.27], [9.314, 5.362, 24.872], [-0.299, 8.807, 20.504], [4.794, 8.54, 22.714], [6.874, 6.965, 22.437], [5.192, 6.736, 20.236], [3.339, 6.915, 24.213], [3.705, 10.673, 23.399], [9.419, 3.812, 19.34], [9.41, 3.86, 14.348], [8.964, 1.346, 17.308], [2.441, 8.166, 21.161], [4.31, 4.17, 20.226], [0.085, 10.422, 24.426], [5.801, 2.221, 12.194], [5.114, 7.76, 11.406], [8.202, 7.658, 17.244], [3.43, 0.246, 15.674], [5.351, 5.797, 16.199], [1.895, 4.824, 16.89], [0.909, 3.662, 14.128], [5.072, 4.106, 17.302], [1.685, 8.111, 16.185], [0.835, 4.873, 11.143], [0.5, 6.541, 18.861], [3.928, 1.39, 21.183], [9.245, 6.208, 14.422], [0.728, 5.776, 14.216], [3.455, 8.941, 16.088], [7.051, 6.657, 16.021], [7.291, 2.393, 18.23], [9.594, 5.987, 16.448], [7.792, 2.851, 13.804], [3.795, 0.97, 13.096], [8.986, 8.243, 14.803], [0.916, 9.026, 17.895], [1.508, 1.752, 16.704], [4.518, 4.423, 13.426], [8.995, 0.769, 19.306], [8.05, 9.759, 14.006], [6.7, 1.232, 20.738], [2.066, 6.273, 15.574], [0.233, 0.205, 16.886], [3.093, 2.159, 17.964]]}, "run_times": ["melt and quench of 2 cells with the learned potential PET-MAD, 64 runs (174 atoms): 2,159 to 5,844 s each on 4 vCPUs (AMD EPYC, Intel Xeon).", "r²SCAN relaxation, 128 runs (174 atoms): 508 to 2,954 s each on 16 vCPUs (AMD EPYC, Intel Xeon).", "HSE06 single point, 4 runs (174 atoms): 959 to 1,443 s each on 16 vCPUs (AMD EPYC)."]}